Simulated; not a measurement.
{"formula": "AuSO4", "space_group": "C2/c", "property": "band gap", "method": {"name": "HSE06, without phonons or spin–orbit coupling, but for the values that name the coupling", "program": "dft", "known_error": "We have no test on such magnets, and in our tests on 44 magnetic insulators of 3d metals HSE06 missed the measured gap by 0.7 eV on average."}, "notes": ["HSE06's band edges were sought on its k-mesh, at points where the ground state's bands lie at or near their edges, and where its own levels pointed to a narrower gap. So a place that symmetry doesn't fix is usually taken from those bands, and is only rough.", "That is with the moments along c, and is only an estimate, since a magnet's band edges may be other states in the two methods.", "Coordinates of k are in the reciprocal axes of the conventional cell.", "The remaining notes are on the crystal's structure and ground state.", "r²SCAN can choose the wrong magnetic order, or give one to a crystal that really has none."], "caution": "The crystal's structure or ground state is in some doubt; see the notes after the results.", "structure": {"cell": {"a": 8.063, "b": 5.197, "c": 8.284, "beta": 96.78}, "sites": [["Au", "4c", 0.25, 0.25, 0], ["S", "4e", 0, 0.0833, 0.25], ["O", "8f", 0.013, 0.2443, 0.104], ["O", "8f", 0.1534, 0.0779, 0.7755]], "relaxed_in": "r²SCAN", "starting_structure": "a calculated one from the Alexandria database"}, "values": {"band_gap_eV": 2.4, "gap_type": "indirect", "valence_top_at": "zone-boundary point k = (0.5, 0.5, 0)", "conduction_bottom_at": "near k = (0.36, 0, −0.47)", "least_direct_gap_eV": 2.47, "least_direct_gap_at": "zone-boundary point k = (0.5, 0.5, 0)", "band_gap_with_spin_orbit_eV": 2.36, "sizes_of_the_largest_moments_within_atomic_spheres_μB": {"Au": 0.57}}, "ground_state": {"method": "r²SCAN", "program": "dft", "energy_above_hull_meV_per_atom": 68, "band_gap_eV": 1.07, "band_gap_with_spin_orbit_eV": 1.03, "magnetic_order": "antiferromagnetic"}, "notes_on_the_results": {"notes": ["The gap with spin–orbit coupling is HSE06's, less the 0.04 eV that the coupling takes from the gap in r²SCAN on this structure.", "The remaining notes are on the crystal's structure and ground state.", "The crystal lies 68 meV per atom above another structure of this formula, a measured one (COD 1510264) in space group Pbca."]}, "run_times": {"this_property": ["HSE06 single point with band energies (12 atoms, 48 k-points, bands at 6 k-points, spin-polarised): 18 s on 16 vCPUs (AMD EPYC)."]}}